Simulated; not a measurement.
{"material": "Sc2RuSi2", "space_group": "C2/m (12)", "method": "Plane-wave PAW DFT in our DFT code, on a perfect, fully ordered crystal, which may really be disordered, or stable only at another pressure or temperature. The main method, r²SCAN, relaxed it at 0 K within its space group, and searched its primitive cell for a lower electronic or magnetic state. Its Fermi surface is in r²SCAN, PBEsol, LAK (the meta-GGA of Lebeda, Aschebrock and Kümmel), HSE06 and r²SCAN with spin–orbit coupling, all from that structure and any moments, with no further search. Spin–orbit coupling is left out unless it's named. The interpolated bands were cut into sheets at a row of energies, for a thermal mean at 295 K, and Chambers's formula was summed over the electrons' semiclassical orbits on them, without magnetic breakdown. Except in any section on phonons, the scattering isn't calculated. Every state is assumed to have either the same mean free path λ or the same relaxation time, whose size then cancels from the weak-field Hall coefficient.", "definitions": "The Hall tensor R is that of E = (R B) × J, and is negative for electrons. Its mean is a third of its trace. The Hall density is 1/|eR|, from that mean, and counts the carriers only for a single round pocket. ρλ is the resistivity times an equal path, and its mean is that of the mean conductivity. The Hall mobility is the size of the mean R over the mean resistivity, so in an anisotropic metal it mixes directions. It's left out where the anisotropy is extreme, or puts it above the mobility for every choice of axes. The ballistic conductance is per area of the named plane. x lies along a, y in the plane of a and b, and z at right angles to both.", "tests": "Our tests, as shares of a Hall tensor's largest component (or of 0.5e-10 m³/C, if that is more), for assumed scattering: in the main method, finer meshes and sheets moved about 4,000 metals' tensors at 0 K by a median 0.3%, about one in 100 by over 10%, and the worst by 56%. Our own sum over the triangles stands in for the orbits where the usual sheets failed, where ρλ differs over tenfold between directions, or where the tensors at 0 and 295 K lie very far apart. In PBEsol, VASP with BoltzTraP2 repeated 131 cells of up to 8 atoms within a median 2.5% for equal paths and 5% for equal times, though a tenth were over about 20% off, and the worst 73%. The finer settings moved the mean transverse magnetoresistance at 100 T nm by a median 0.3% of itself and up to 20%, where it's over 0.001%. HSE06's k-mesh is twice as coarse as the others', and neither it nor the phonons' meshes were tested.", "lab_check": "Our Hall coefficients missed their lab check, which was fixed beforehand for equal paths. In 15 nonmagnetic compounds at room temperature, two of them silicides and none an aluminide, the main method's differed from the measured ones by a median 59%, with one sign wrong, and 5 of 14 elements' signs were wrong too. For equal times the compounds' differed by 57%, with no sign wrong. With the phonons' own scattering they differed by 39%, with no sign wrong, in the 14 that gave a value. Most of the measurements are of films or were read off figures, and three doubtful ones were left out. Other studies of three of our worst misses, which we looked for only afterwards, differ from those used by up to tenfold and lie nearer to ours, so these figures may overstate our errors up to twofold.", "doubts": ["Some of these results are doubtful; see the notes after them."], "with_the_phonons'_scattering": "Its phonons weren't calculated, so its stability is unchecked too.", "Hall_coefficient_at_295_K_for_assumed_scattering_1e-10_m3_C": {"r²SCAN": {"equal_mean_free_paths": {"xx": 3.13, "xz": -1.88, "yy": 6.77, "zx": -0.36, "zz": -4.96, "mean": 1.65}, "equal_relaxation_times": {"xx": 7.67, "xz": 1.62, "yy": 10.5, "zx": 2.69, "zz": 2.54, "mean": 6.89}}, "PBEsol": {"equal_mean_free_paths": {"xx": 1.9, "xz": -0.754, "yy": 4.83, "zx": 0.176, "zz": -4.39, "mean": 0.781}, "equal_relaxation_times": {"xx": 5.27, "xz": 1.64, "yy": 8.71, "zx": 2.02, "zz": 2.34, "mean": 5.44}}, "LAK": {"equal_mean_free_paths": {"xx": 3.77, "xz": -2.12, "yy": 5.45, "zx": -0.673, "zz": -3.78, "mean": 1.81}, "equal_relaxation_times": {"xx": 9.12, "xz": 1.85, "yy": 11.0, "zx": 3.28, "zz": 3.09, "mean": 7.74}}, "HSE06": {"equal_mean_free_paths": {"xx": 11.9, "xz": -5.27, "yy": 5.92, "zx": -0.963, "zz": -3.17, "mean": 4.88}, "equal_relaxation_times": {"xx": 20.4, "xz": 8.68, "yy": 13.7, "zx": 10.8, "zz": 8.52, "mean": 14.2}}, "r²SCAN with spin–orbit coupling": {"equal_mean_free_paths": {"xx": 3.26, "xz": -1.76, "yy": 7.23, "zx": -0.238, "zz": -4.88, "mean": 1.87}, "equal_relaxation_times": {"xx": 7.54, "xz": 1.66, "yy": 10.6, "zx": 2.67, "zz": 2.63, "mean": 6.93}}}, "its_mean_for_equal_paths": {"sign": "All 5 methods with a value have it positive, though they share that assumption.", "range_across_methods_1e-10_m3_C": 4.1, "as_percent_of_their_mean_size": 190.0}, "from_that_mean": {"r²SCAN": {"sign": "as of holes", "Hall_density_1e22_per_cm3": 3.79, "Hall_density_per_atom": 0.65, "Hall_mobility_for_each_nm_of_path_cm2_V_s": 0.562}, "PBEsol": {"sign": "as of holes", "Hall_density_1e22_per_cm3": 7.99, "Hall_density_per_atom": 1.37, "Hall_mobility_for_each_nm_of_path_cm2_V_s": 0.293}, "LAK": {"sign": "as of holes", "Hall_density_1e22_per_cm3": 3.44, "Hall_density_per_atom": 0.59, "Hall_mobility_for_each_nm_of_path_cm2_V_s": 0.594}, "HSE06": {"sign": "as of holes", "Hall_density_1e22_per_cm3": 1.28, "Hall_density_per_atom": 0.219, "Hall_mobility_for_each_nm_of_path_cm2_V_s": 0.982}, "r²SCAN with spin–orbit coupling": {"sign": "as of holes", "Hall_density_1e22_per_cm3": 3.34, "Hall_density_per_atom": 0.572, "Hall_mobility_for_each_nm_of_path_cm2_V_s": 0.634}}, "by_band_in_r²SCAN_for_equal_paths": {"about": "The bands near the Fermi level, upwards in energy, but for those with next to no part. Two that a screw axis sticks together on a face of the zone count as one.", "bands": [{"percent_of_the_conductivity": 2.0, "part_of_the_mean_Hall_coefficient_1e-10_m3_C": 1.39}, {"percent_of_the_conductivity": 50.9, "part_of_the_mean_Hall_coefficient_1e-10_m3_C": 4.51}, {"percent_of_the_conductivity": 44.5, "part_of_the_mean_Hall_coefficient_1e-10_m3_C": -3.39}, {"percent_of_the_conductivity": 2.6, "part_of_the_mean_Hall_coefficient_1e-10_m3_C": -0.859}]}, "magnetoresistance": {"about": "The rise of the resistivity in a field, in % and to no finer than 0.001, for equal paths. It depends only on the field times the path. A mean is over fields and currents along x, y and z. These values have no lab check.", "transverse_mean": {"r²SCAN": {"100 T nm": 1.6, "1000 T nm": 52.0}, "PBEsol": {"100 T nm": 1.6, "1000 T nm": 52.0}, "LAK": {"100 T nm": 1.6, "1000 T nm": 53.0}, "HSE06": {"100 T nm": 2.3, "1000 T nm": 75.0}, "r²SCAN with spin–orbit coupling": {"100 T nm": 1.5, "1000 T nm": 52.0}}, "longitudinal_mean": {"r²SCAN": {"100 T nm": 0.81, "1000 T nm": 20.0}, "PBEsol": {"100 T nm": 0.81, "1000 T nm": 20.0}, "LAK": {"100 T nm": 0.87, "1000 T nm": 22.0}, "HSE06": {"100 T nm": 1.2, "1000 T nm": 28.0}, "r²SCAN with spin–orbit coupling": {"100 T nm": 0.77, "1000 T nm": 20.0}}, "in_r²SCAN_at_100_T_nm": {"field along x": {"current along x": 0.83, "current along y": 1.4, "current along z": 2.4}, "field along y": {"current along x": 1.0, "current along y": 0.45, "current along z": 1.5}, "field along z": {"current along x": 1.8, "current along y": 1.4, "current along z": 1.2}}}, "Fermi_surface": {"r²SCAN": {"rho_lambda_1e-16_ohm_m2": {"xx": 34.1, "xz": -6.1, "yy": 21.0, "zx": -6.1, "zz": 41.4, "mean": 29.3}, "mean_speed_1e5_m_s": 2.48, "ballistic_conductance_1e15_S_m2": {"(001)": 0.207, "(100)": 0.25, "(010)": 0.322, "(110)": 0.307, "(101)": 0.24, "(011)": 0.303, "(111)": 0.287}}, "PBEsol": {"rho_lambda_1e-16_ohm_m2": {"xx": 29.6, "xz": -4.59, "yy": 19.9, "zx": -4.59, "zz": 36.9, "mean": 26.7}, "mean_speed_1e5_m_s": 2.38, "ballistic_conductance_1e15_S_m2": {"(001)": 0.23, "(100)": 0.277, "(010)": 0.345, "(110)": 0.331, "(101)": 0.264, "(011)": 0.326, "(111)": 0.31}}, "LAK": {"rho_lambda_1e-16_ohm_m2": {"xx": 36.7, "xz": -6.52, "yy": 21.6, "zx": -6.52, "zz": 43.0, "mean": 30.5}, "mean_speed_1e5_m_s": 2.51, "ballistic_conductance_1e15_S_m2": {"(001)": 0.2, "(100)": 0.238, "(010)": 0.313, "(110)": 0.298, "(101)": 0.23, "(011)": 0.294, "(111)": 0.278}}, "HSE06": {"rho_lambda_1e-16_ohm_m2": {"xx": 53.8, "xz": -13.6, "yy": 35.1, "zx": -13.6, "zz": 83.3, "mean": 49.7}, "mean_speed_1e5_m_s": 2.78, "ballistic_conductance_1e15_S_m2": {"(001)": 0.111, "(100)": 0.156, "(010)": 0.191, "(110)": 0.183, "(101)": 0.139, "(011)": 0.18, "(111)": 0.17}}, "r²SCAN with spin–orbit coupling": {"rho_lambda_1e-16_ohm_m2": {"xx": 34.6, "xz": -6.28, "yy": 21.2, "zx": -6.28, "zz": 41.8, "mean": 29.5}, "mean_speed_1e5_m_s": 2.47, "ballistic_conductance_1e15_S_m2": {"(001)": 0.205, "(100)": 0.249, "(010)": 0.32, "(110)": 0.305, "(101)": 0.238, "(011)": 0.301, "(111)": 0.285}}}, "at_0_K": {"Hall_coefficient_1e-10_m3_C": {"r²SCAN": {"equal_mean_free_paths": {"xx": 2.18, "xz": -1.98, "yy": 7.95, "zx": -0.581, "zz": -5.7, "mean": 1.48}, "equal_relaxation_times": {"xx": 6.39, "xz": 1.15, "yy": 10.3, "zx": 2.16, "zz": 1.53, "mean": 6.06}}, "HSE06": {"equal_mean_free_paths": {"xx": 16.1, "xz": -6.49, "yy": 0.359, "zx": 0.997, "zz": -10.5, "mean": 1.99}, "equal_relaxation_times": {"xx": 27.3, "xz": 11.4, "yy": 12.6, "zx": 13.6, "zz": 9.46, "mean": 16.5}}}, "largest_change_of_a_component_with_finer_meshes_and_sheets_in_r²SCAN": {"equal_mean_free_paths": {"1e-10_m3_C": 0.011, "percent_of_the_largest_component": 0.1}, "equal_relaxation_times": {"1e-10_m3_C": 0.011, "percent_of_the_largest_component": 0.1}}}, "copper_calculated_likewise": {"Hall_coefficient_at_295_K_1e-10_m3_C": {"with_the_phonons'_scattering": {"r²SCAN": -0.399, "PBEsol": -0.389, "RPBE": -0.477}, "equal_mean_free_paths": {"r²SCAN": -0.357, "PBEsol": -0.358, "LAK": -0.35, "HSE06": -0.375}, "equal_relaxation_times": {"r²SCAN": -0.452, "PBEsol": -0.453, "LAK": -0.444, "HSE06": -0.472}}, "transverse_magnetoresistance_at_100_T_nm_percent": {"r²SCAN": 0.027, "PBEsol": 0.027, "LAK": 0.027, "HSE06": 0.028}}, "structure_in_r²SCAN": {"conventional_cell": {"lengths_A": [10.0649, 4.0711, 9.4939], "angles_deg": [90.0, 118.15, 90.0]}, "primitive_vectors_A": [[5.0324, -2.0356, 0.0], [5.0324, 2.0356, 0.0], [-4.4795, 0.0, 8.3707]], "fractional_sites": [["Sc", 0.0038, 0.0038, 0.176], ["Sc", 0.9962, 0.9962, 0.824], ["Sc", 0.1824, 0.1824, 0.608], ["Sc", 0.8176, 0.8176, 0.392], ["Ru", 0.27, 0.27, 0.1289], ["Ru", 0.73, 0.73, 0.8711], ["Si", 0.36, 0.36, 0.9357], ["Si", 0.64, 0.64, 0.0643], ["Si", 0.4889, 0.4889, 0.622], ["Si", 0.5111, 0.5111, 0.378]]}, "notes_on_the_results": {"doubts": ["For a field along at least one axis, the Hall coefficient's sign depends on the scattering.", "In r²SCAN its bands' parts of the mean Hall coefficient for equal paths nearly cancel, so unequal scattering could change even its sign.", "In r²SCAN its ρλ differs 2.1-fold between directions, so a polycrystal's Hall coefficient can lie far from this mean."]}, "run_times": ["r²SCAN relaxation of the crystal, with a search for lower electronic states, in our DFT code (10 atoms): 1,089 s on 32 vCPUs (Intel Xeon).", "r²SCAN Fermi sheets at 295 K, with their orbits in a magnetic field, in our DFT code (10 atoms): 211 s on 16 vCPUs (AMD EPYC 9R45).", "r²SCAN Fermi sheets at 0 K, with their orbits in a magnetic field, in our DFT code, 2 runs (10 atoms): 45 to 167 s each on 16 vCPUs (AMD EPYC 9755, Intel Xeon).", "PBEsol Fermi sheets at 295 K, with their orbits in a magnetic field, in our DFT code (10 atoms): 255 s on 16 vCPUs (Intel Xeon).", "LAK Fermi sheets at 295 K, with their orbits in a magnetic field, in our DFT code (10 atoms): 254 s on 16 vCPUs (Intel Xeon).", "HSE06 Fermi sheets at 295 K, with their orbits in a magnetic field, in our DFT code (10 atoms): 244 s on 16 vCPUs (AMD EPYC).", "HSE06 Fermi sheets at 0 K, with their orbits in a magnetic field, in our DFT code (10 atoms): 309 s on 16 vCPUs (AMD EPYC 9755).", "r²SCAN with spin–orbit coupling Fermi sheets at 295 K, with their orbits in a magnetic field, in our DFT code (10 atoms): 243 s on 16 vCPUs (AMD EPYC)."]}